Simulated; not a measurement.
{"formula": "La3IrPd2", "space_group": "Cmmm", "property": "electric field gradients and quadrupole couplings", "method": {"name": "r²SCAN", "program": "our DFT code", "known_error": "These runs use's own PAW data, which differ from the ground state's."}, "notes": ["The gradients are for atoms at rest. Vzz is the tensor's principal value of largest size. A coupling is the size of eQVzz/h, for the isotope's tabulated quadrupole moment Q (Stone, IAEA, INDC(NDS)-0833, 2021). A site's number counts its element's sites in the structure's order.", "Spin–orbit coupling is left out, which can move the gradients at and beside Ir. In our tests it moved some heavy elements' by next to nothing, and Bi's in Bi₂Se₃ by over half."], "caution": "Some of these results are doubtful; see the notes after them.", "values": {"sites": {"La1": {"Vzz_1e21_V_per_m2": -1.01, "asymmetry": 0.17, "isotope": "139La", "quadrupole_coupling_size_MHz": 5.03, "highest_NQR_line_MHz": 1.07}, "La2": {"Vzz_1e21_V_per_m2": 1.09, "asymmetry": 0.25, "isotope": "139La", "quadrupole_coupling_size_MHz": 5.43, "highest_NQR_line_MHz": 1.16}, "Ir": {"Vzz_1e21_V_per_m2": 2.5, "asymmetry": 0.69, "Vzz_axis": "along c", "isotope": "191Ir", "quadrupole_coupling_size_MHz": 49.4, "highest_NQR_line_MHz": 26.6}, "Pd1": {"Vzz_1e21_V_per_m2": 2.7, "asymmetry": 0.24, "isotope": "105Pd", "quadrupole_coupling_size_MHz": 43.0, "highest_NQR_line_MHz": 12.8}, "Pd2": {"Vzz_1e21_V_per_m2": 3.93, "asymmetry": 0.62, "isotope": "105Pd", "quadrupole_coupling_size_MHz": 62.7, "highest_NQR_line_MHz": 17.7}, "Pd3": {"Vzz_1e21_V_per_m2": 1.15, "asymmetry": 0.65, "isotope": "105Pd", "quadrupole_coupling_size_MHz": 18.3, "highest_NQR_line_MHz": 5.15}}}, "structure": {"cell": {"a": 5.091, "b": 15.552, "c": 7.302}, "sites": [["La", "4k", 0, 0, 0.2466], ["La", "8n", 0, 0.3291, 0.2373], ["Ir", "4i", 0, 0.1535, 0], ["Pd", "2b", 0.5, 0, 0], ["Pd", "2c", 0.5, 0, 0.5], ["Pd", "4j", 0, 0.1696, 0.5]], "relaxed_in": "r²SCAN", "starting_structure": "a calculated one from the Alexandria database"}, "ground_state": {"method": "r²SCAN", "program": "our DFT code", "energy_above_hull_meV_per_atom": 81, "magnetic_order": "none"}, "notes_on_the_results": {"notes": ["At Ir, a coarser mesh of k-points changes the gradient by 14%.", "By Löwdin's projections in our DFT code, Ir's d orbitals hold 8.12 electrons, and dxy + dx²−y² − (dxz + dyz)/2 − dz² is −0.01, with z along the axis of Vzz. These counts move charge from anions to cations, so they compare only between sites with like neighbours, and to about 0.03 electron. A positive imbalance makes Vzz more positive, but uneven p orbitals, which aren't counted, often outweigh it.", "The gradient at Pd1, Pd2 and Pd3 is what is left of large parts that cancel. In our repeats of gradients over 0.3 × 10²¹ V/m² that passed our other checks, our DFT code's and VASP's sizes differed by over a quarter at 3 of 36 sites of Pd.", "The gradient at Ir is less sure than the known error says.", "At La1, La2, Pd1, Pd2 and Pd3, a coarser mesh of k-points may change the gradient by up to a quarter, or by 0.04 × 10²¹ V/m² where it is small."]}, "run_times": {"this_property": ["Our DFT code, r²SCAN single point with electric field gradients (12 atoms, 648 k-points): 81 s on 4 vCPUs (Intel Xeon).", "Our DFT code, r²SCAN single point with electric field gradients on a coarser k-mesh as a check (12 atoms, 320 k-points): 2.2 min on 4 vCPUs (Intel Xeon).", "Our DFT code, r²SCAN single point (12 atoms, 320 k-points): 28 s on 16 vCPUs (Intel Xeon).", "Together these used 22 vCPU-minutes."]}}